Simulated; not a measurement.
{"formula": "Y6FeSe2", "space_group": "P-62m", "property": "relaxed structure and formation energy", "method": {"name": "r²SCAN", "program": "dft", "known_error": "On magnetic metals in our tests, it missed measured formation enthalpies by 0.08 eV per atom and volumes by 2% on average. Its competing phases and elements may have used any of our builds. Put on one zero, their energies agreed within 0.13 meV per atom in nine of ten, but about one magnetic run in fifty ended in another state."}, "notes": ["A learned potential took the relaxation's first steps, and DFT finished it. No distortion of lower symmetry was looked for, except any that an order of spins or orbitals brings, so the crystal may be unstable against one.", "The hull is built from a list of measured and predicted phases of these elements, in the same method. Most of those were relaxed by a learned potential and then loosely by DFT, which in a few left the potential's cell as it was.", "In our tests the cohesive energies of 22 transition metals missed by 0.4 eV per atom on average, and a compound carries its elements' errors in proportion.", "The states at the Fermi level are averaged over about 0.1 eV.", "A label such as Y1 counts that element's sites, in the structure's order.", "Our list of phases has no other structure of this formula, so none was compared.", "r²SCAN can give a metal moments that are too large, or that the real one lacks, and can choose the wrong order."], "values": {"formation_energy_eV_per_atom": -0.747, "energy_above_hull_meV_per_atom": 153, "cohesive_energy_eV_per_atom": 4.57, "band_gap_eV": 0.0, "states_at_fermi_level_per_eV_per_atom": 0.61, "unenhanced_sommerfeld_coefficient_mJ_per_K2_per_mol_of_atoms": 1.45, "density_g_per_cm3": 5.5, "volume_Å3_per_atom": 25.05, "magnetic_order": "ferromagnetic", "kind_of_order_is_decided_in_this_method": true, "net_moment_μB_per_formula_unit": 0.98, "dimensions_of_bonding": 3, "is_polar": false, "nearest_neighbours_Å": {"Y–Fe": 2.81, "Y–Se": 3.11}, "neighbours": {"Y1": "4 Se at 3.16 Å, 1 Fe at 3.28 Å and 6 Y (2 at 3.46 and 4 at 3.49 Å)", "Y2": "2 Fe at 2.81 Å (91° apart), 2 Se at 3.11 Å and 8 Y (2 at 3.41, 2 at 3.46 and 4 at 3.49 Å)", "Fe": "9 Y (6 at 2.81 and 3 at 3.28 Å)", "Se": "9 Y (3 at 3.11 and 6 at 3.16 Å)"}, "lowest_mixture_of_other_formulas": [{"formula": "Y3Se2", "space_group": "R-3m", "share_of_atoms": 0.556, "formation_energy_eV_per_atom": -1.616, "structure_is_from": "Alexandria"}, {"formula": "Y", "share_of_atoms": 0.304}, {"formula": "Y6Fe23", "space_group": "Fm-3m", "share_of_atoms": 0.14, "formation_energy_eV_per_atom": -0.017, "structure_is_from": "the Materials Project"}], "energy_above_that_mixture_meV_per_atom": 153}, "structure": {"cell": {"a": 8.066, "c": 4.002}, "sites": [["Y", "3f", 0.4061, 0, 0], ["Y", "3g", 0.756, 0, 0.5], ["Fe", "1a", 0, 0, 0], ["Se", "2d", "1/3", "2/3", 0.5]], "relaxed_in": "r²SCAN", "before_relaxation": {"source": "a calculated one from the Open Quantum Materials Database", "space_group": "P-62m", "cell": {"a": 8.053, "c": 3.905}, "sites": [["Y", "3f", 0.4057, 0, 0], ["Y", "3g", 0.7589, 0, 0.5], ["Fe", "1a", 0, 0, 0], ["Se", "2d", "1/3", "2/3", 0.5]]}}, "notes_on_the_results": {"notes": ["Through its 4 Se, Y1 shares edges with 8 Y, and corners with 16 Y (Y–Se–Y 68 to 141°). Through its 2 Se, Y2 shares edges with 2 Y, and corners with 12 Y (Y–Se–Y 68 to 141°). That count leaves out Fe.", "The formation energy is relative to hcp Y (ferromagnetic in r²SCAN, unlike the real metal; the moments lower that metal by about 40 meV per Y atom), ferromagnetic bcc Fe and trigonal Se."]}, "run_times": {"relaxation_and_ground_state": ["The learned potential PET-OMat, first guess at the structure, which DFT may not use (9 atoms): 14 s on 4 vCPUs (AMD EPYC).", "r²SCAN single point, 8 runs (9 atoms): from 12 s (225 k-points, light settings) to 65 s (360 k-points, spin-polarised, light settings) on 4 vCPUs (Intel Xeon), summing to 5.4 min.", "r²SCAN single point, 5 runs (spin-polarised): from 33 s (18 atoms, 5×5×5 k-mesh, light settings) to 4.0 min (36 atoms, 108 k-points, light settings) on 16 vCPUs (Intel Xeon), summing to 9.0 min.", "r²SCAN relaxation, 2 runs (spin-polarised): 42 s (18 atoms, 84 k-points, 6 steps) and 45 s (9 atoms, 250 k-points, 7 steps) on 16 vCPUs.", "r²SCAN single point with band energies (9 atoms, 432 k-points, bands at 98 k-points, spin-polarised): 43 s on 16 vCPUs (Intel Xeon).", "Together these used 3.4 vCPU-hours."]}}